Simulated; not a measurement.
{"formula": "ZrNb5Mo6", "space_group": "Immm", "property": "Bader charges", "method": {"name": "r²SCAN, with Bader's analysis of the density", "program": "our DFT code", "known_error": "In our tests on over 100 crystals, our DFT code's and VASP's mean charges of an element differed by 0.01 e in the median, and by about 0.3 e at most, in perchlorates, where our DFT code's match a calculation with all the electrons."}, "notes": ["Sites are numbered by element in the order of the structure's list, and are given only where an element's atoms differ by 0.05 e or more.", "A Bader charge is not an oxidation state: in a salt it's usually smaller, and in an alloy it also counts how the atoms share the space.", "Our own script averages the atoms' charges, and gives any maximum of the density on a bond between two like atoms of a non-metal or metalloid to those atoms.", "Electrons between the atoms, as in an electride, count as an atom's unless the density has a maximum there."], "values": {"mean_charges_e": {"Zr": 1.12, "Nb": 0.55, "Mo": -0.64}, "charges_of_unlike_sites_e": {"Mo1": -0.69, "Mo2": -0.62}, "mean_basin_volumes_Å3": {"Zr": 13.8, "Nb": 15.3, "Mo": 18.8}}, "structure": {"cell": {"a": 4.578, "b": 6.475, "c": 13.721}, "sites": [["Zr", "2a", 0, 0, 0], ["Nb", "2d", 0.5, 0, 0.5], ["Nb", "4i", 0, 0, 0.3332], ["Nb", "4j", 0.5, 0, 0.1674], ["Mo", "4h", 0, 0.2443, 0.5], ["Mo", "8l", 0, 0.2529, 0.169]], "relaxed_in": "r²SCAN", "starting_structure": "a calculated one from the Alexandria database"}, "ground_state": {"method": "r²SCAN", "program": "our DFT code", "energy_above_hull_meV_per_atom": 43, "magnetic_order": "none"}, "run_times": {"this_property": ["Our DFT code, r²SCAN single point with Bader charges (12 atoms, 480 k-points): 17 s on 16 vCPUs (AMD EPYC)."]}}